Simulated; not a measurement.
{"formula": "Ti2FeNiRh2Al2", "space_group": "P-4m2", "property": "magnetic ground state among collinear orders", "method": {"name": "r²SCAN", "program": "dft", "known_error": "On metals of V to Ni other than oxides and halides in our tests, it told rightly whether a magnet has a net moment or is an antiferromagnet in 82 of 96, made strong magnets' net moments 14% too large on average, and gave moments to 13 of 22 that have no magnetic order. Its competing phases and elements may have used any of our builds. Put on one zero, their energies agreed within 0.13 meV per atom in nine of ten, but about one magnetic run in fifty ended in another state."}, "notes": ["The moments are spins alone, and a site's is that within a sphere whose radius is about 0.4 of its atom's shortest bond.", "r²SCAN puts the magnetic metals Cr, Fe and Co too low in energy beside many of their compounds, so one that has been made can seem unstable, most of all where that element is among its competing phases.", "Plain r²SCAN's moments in the antiferromagnetic metals that we tested were about right where the measured ones are large, but 1 to 2 μB too high where those are about 2 μB or less. Plain r²SCAN also gives moments, small or large, to many metals that have no magnetic order."], "caution": "Some of these results are doubtful; see the notes after them.", "values": {"magnetic_order": "antiferromagnetic", "kind_of_order_is_decided_in_this_method": true, "net_moment_μB_per_formula_unit": 0.0, "site_moments_μB": {"Fe": [1.3, -1.3]}, "list_of_orders": [{"order": "parallel spins on Fe (0.3 μB on Fe)", "energy_meV_per_magnetic_atom": 0}, {"order": "the ground state's order (spins opposed in all of the Fe–Fe pairs at 4.20 Å, none at 5.94 Å and all at 5.97 Å)", "energy_meV_per_magnetic_atom": 4.2}, {"order": "no moments", "energy_meV_per_magnetic_atom": 4.7}, {"order": "spins opposed in none of the Fe–Fe pairs at 4.20 Å, none at 5.94 Å and all at 5.97 Å (0.4 μB on Fe)", "energy_meV_per_magnetic_atom": 4.8}]}, "structure": {"cell": {"a": 4.235, "c": 5.917}, "sites": [["Ti", "2g", 0, 0.5, 0.2452], ["Fe", "1a", 0, 0, 0], ["Ni", "1c", 0.5, 0.5, 0.5], ["Rh", "1b", 0.5, 0.5, 0], ["Rh", "1d", 0, 0, 0.5], ["Al", "2g", 0, 0.5, 0.7497]], "relaxed_in": "r²SCAN", "starting_structure": "a calculated one from the Open Quantum Materials Database"}, "ground_state": {"method": "r²SCAN", "program": "dft", "energy_above_hull_meV_per_atom": 13}, "notes_on_the_results": {"notes": ["By their coarse meshes of k-points, the list's energies can be several meV off.", "Spins are opposed in all of the Fe–Fe pairs at 4.24 Å and in all at 5.92 Å. The spins form alternating (111) layers, 2.7 Å apart.", "This is the lowest state found from 12 collinear starts. The list's distances and energies, per Fe, are from rougher runs with fewer k-points, on the structure relaxed from parallel spins. With the two compared states relaxed and with the full k-points, this state lies 11.7 meV per Fe below the state whose large Fe spins are parallel. The list leaves out further states, from +7.4 up."]}}